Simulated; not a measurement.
{"formula": "La6CoNiAg2", "space_group": "R-3", "property": "magnetic ground state among collinear orders", "method": {"name": "r²SCAN", "program": "dft", "known_error": "On metals of V to Ni other than oxides and halides in our tests, it told rightly whether a magnet has a net moment or is an antiferromagnet in 82 of 96, made strong magnets' net moments 14% too large on average, and gave moments to 13 of 22 that have no magnetic order. Its competing phases and elements may have used any of our builds. Put on one zero, their energies agreed within 0.13 meV per atom in nine of ten, but about one magnetic run in fifty ended in another state."}, "notes": ["r²SCAN puts the magnetic metals Cr, Fe and Co too low in energy beside many of their compounds, so one that has been made can seem unstable, most of all where that element is among its competing phases."], "structure": {"cell": {"a": 7.684, "c": 17.44}, "sites": [["La", "18f", 0.0064, 0.407, 0.7496], ["Co", "3a", 0, 0, 0], ["Ni", "3b", 0, 0, 0.5], ["Ag", "6c", 0, 0, 0.2507]], "relaxed_in": "r²SCAN", "starting_structure": "a calculated one from the Alexandria database"}, "values": {"magnetic_order": "none", "kind_of_order_is_decided_in_this_method": true, "net_moment_μB_per_formula_unit": 0.0}, "ground_state": {"method": "r²SCAN", "program": "dft", "energy_above_hull_meV_per_atom": 86}, "notes_on_the_results": {"notes": ["No lower state came from starting with parallel or opposed spins."]}}